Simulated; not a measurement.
{"formula": "Ga2Te5", "space_group": "I4/m", "property": "self-trapping of a carrier as a small polaron", "of": {"carrier": "hole"}, "method": {"name": "r²SCAN+rVV10 supercell at one k-point, searched from several distortions in PBEsol, with the carrier's self-interaction avoided by taking its energy from an orbital of the distorted, neutral cell and its forces from a run with a twentieth of it", "program": "VASP 6.6.1, with our DFT code for the permittivities", "known_error": "In 34 cases in oxides and halides, of which only three were free holes, it agreed with measurement on whether a carrier traps itself."}, "notes": ["A starting distortion around a single atom was calculated for Te, and for no other element.", "The values leave out spin–orbit coupling.", "The remaining notes are on the crystal's structure and ground state.", "Without spin–orbit coupling, a narrow gap in r²SCAN+rVV10 of a compound of Sb, Te, Hg or Tl can be too wide as well as too narrow."], "caution": "The crystal's structure or ground state is in some doubt; see the notes after the results.", "structure": {"cell": {"a": 8.004, "c": 6.862}, "sites": [["Ga", "4d", 0, 0.5, 0.25], ["Te", "2a", 0, 0, 0], ["Te", "8h", 0.1855, 0.3303, 0]], "relaxed_in": "r²SCAN+rVV10", "starting_structure": "a calculated one from the Materials Project"}, "values": {"trapping_energy_eV": 0.0}, "ground_state": {"method": "r²SCAN+rVV10", "program": "our DFT code", "energy_above_hull_meV_per_atom": 0, "magnetic_order": "none"}, "notes_on_the_results": {"notes": ["The supercell has 56 atoms, and its images lie 13.2 Å apart. In that cell, at one mean-value k-point, away from Γ, VASP relaxed four starting distortions with PBEsol, in which none bound the hole, and then the likeliest of them with r²SCAN+rVV10. In r²SCAN+rVV10, at that k-point, the undistorted cell's highest filled orbital is 94% on Te and 6% on Ga, counting only what lies within spheres about the atoms.", "No self-trapped hole was found. From the likeliest starting structure it spread too far to count as localised in both functionals, even when the forces that it exerts on the atoms were artificially increased. So the trapping energy is given as 0. A large polaron, wider than the cell, isn't ruled out.", "The remaining notes are on the crystal's structure and ground state.", "Only estimates put some other structures of this formula higher, so one may still be lower. They rest on stored DFT results in our DFT code's r²SCAN, shifted by a fit to the scale of our DFT code's r²SCAN+rVV10. Only the shift depends on structures that a learned potential relaxed."]}, "run_times": {"this_property": ["Our DFT code, r²SCAN single point, 2 runs (7 atoms): 4 s (45 k-points) and 6 s (192 k-points) on 4 vCPUs (AMD EPYC).", "Our DFT code, r²SCAN single point with band energies, 2 runs (7 atoms, 45 k-points): 6 s (bands at 30 k-points) and 7 s (bands at 43 k-points) on 4 vCPUs (AMD EPYC).", "Our DFT code, r²SCAN DFPT Γ-point phonons, permittivity and Born charges with their ground state (7 atoms, 96 k-points, 7×7×7 k-mesh for the density and further k-points of its own for the field's response): 48 s on 16 vCPUs (AMD EPYC)."]}}